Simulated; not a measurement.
{"property": "migration barrier of a dopant or an impurity", "host": "Cu", "host_structure": "fcc", "guest": "Zn", "defect": "Zn on a site of Cu, paired with a vacancy of Cu", "definition": "The highest point of the lowest path that was found on which the guest can travel without end in at least one direction, counted from the defect's lowest form (a form is a relaxed local minimum). As for diffusion in equilibrium, the path needn't pass through that form, though a guest that starts there has to get out of it first. Only paths on which the vacancy stays within 3.6 Å of the guest's site count, so the path has any way that the vacancy needs round the guest as well as their exchange. It leaves out the energy to form the vacancy.", "method": "Plane-wave PAW DFT in our DFT code, on the host's r²SCAN lattice, with the supercell fixed and all atoms free. Forms were relaxed from many starts and joined by climbing-image elastic bands, in r²SCAN at 420 eV, in 108 sites with 2×2×2 k-points. In all it took 7 relaxations and 9 bands in r²SCAN. r²SCAN's barrier is from single points on the deciding structures, at 520 eV with 4×4×4 k-points. It has no spin polarisation. There is no zero-point, thermal, spin–orbit or added dispersion term.", "known_errors": "r²SCAN missed 10 measured activation energies of solutes in Cu and Al by 0.23 eV on average (at worst 0.56 too low). No other host was checked. The search can miss a lower form or path. A second one, with other random starts and twice the effort, moved 3 of 97 barriers by over 0.1 eV. VASP, on the same structures, came within 0.02 eV of 18 r²SCAN barriers of closed-shell defects in hosts with a gap, on average, and 0.11 at worst.", "migration_barrier_eV": {"r2SCAN": 0.8}, "r2SCAN_barrier_is_for_travel": "in all three dimensions", "highest_hop_in_which_the_guest_moves": {"top_over_the_lowest_form_eV": {"r2SCAN": 0.58}, "top_over_its_own_lower_end_in_r2SCAN_as_relaxed_eV": 0.62}, "diffusion_by_thermal_vacancies": {"about": "The activation energy is the formation energy, less the binding (positive if they attract), plus the migration barrier, all in r²SCAN.", "r2SCAN_vacancy_formation_eV": 1.18, "r2SCAN_binding_of_the_lowest_pair_eV": 0.09, "r2SCAN_activation_energy_eV": 1.89}, "directions": {"about": "These are r²SCAN's as relaxed, and those by extent count from form A. Directions and planes are in the conventional cell, and stand for their equivalents, which together may span more dimensions than one path does. All but the lowest had a lighter search, and so are upper bounds.", "r2SCAN_barriers_by_extent_of_travel_eV": {"in all three dimensions": 0.82}}, "path": {"about": "Structures and energies here are r²SCAN's as relaxed, before the final single points, and energies count from form A. A letter stands for all of a form's copies by symmetry, and a hop may be taken either way. Up to five of the lowest forms are listed, with those on the path. Other atoms than those named may lie well off their sites.", "forms": {"A": {"r2SCAN_energy_eV": 0.0, "is": "Zn on a site of Cu, with a site of Cu empty 2.5 Å from its own. Nearest to the guest are 11 Cu at 2.51 to 2.59 Å."}, "B": {"r2SCAN_energy_eV": 0.06, "is": "Zn on a site of Cu, with a site of Cu empty 3.6 Å from its own. Nearest to the guest are 12 Cu at 2.53 to 2.55 Å."}}, "hops": [{"hop": 1, "between": ["A", "B"], "largest_moves": "Cu by 2.5 Å", "r2SCAN_energies_along_it_eV": [0.0, 0.17, 0.64, 0.82, 0.64, 0.24, 0.06], "is_the_highest": true}, {"hop": 2, "between": ["A", "A"], "largest_moves": "Zn by 2.4 Å", "r2SCAN_energies_along_it_eV": [0.0, 0.14, 0.48, 0.62, 0.47, 0.15, 0.0]}], "a_sequence_of_hops_that_repeats": [1, 1, 2], "at_the_highest_saddle": "Nearest to the guest are 12 Cu at 2.48 to 2.71 Å."}, "r2SCAN_as_relaxed_by_sites_in_the_supercell_eV": {"108": 0.82}, "structures": {"about": "The cells are the host's r²SCAN ones. The atoms are those within 4.5 Å of the guest, in Å from it, as r²SCAN relaxed them. The saddle needn't lie beside the lowest form.", "space_group": "Fm-3m (225)", "conventional_cell_ang": [[3.577, 0.0, 0.0], [0.0, 3.577, 0.0], [0.0, 0.0, 3.577]], "supercell_ang": [[0.0, 0.0, 10.73], [10.73, 0.0, 0.0], [0.0, 10.73, 0.0]], "lowest_form": ["Zn 0.00 0.00 0.00", "Cu -0.02 1.76 1.79", "Cu 1.76 -0.03 1.79", "Cu 1.76 -0.02 -1.79", "Cu -0.02 1.76 -1.79", "Cu -1.82 1.76 0.00", "Cu 1.76 -1.82 0.00", "Cu -1.82 -0.04 1.79", "Cu -0.03 -1.83 1.78", "Cu -1.82 -0.03 -1.79", "Cu -0.03 -1.83 -1.79", "Cu -1.83 -1.84 0.00", "Cu -0.01 3.52 -0.01", "Cu 3.52 -0.02 -0.01", "Cu -0.03 -0.04 3.57", "Cu -0.03 -0.04 -3.58", "Cu -3.61 -0.04 -0.01", "Cu -0.03 -3.62 0.00", "Cu 3.52 1.75 1.76", "Cu 1.76 3.52 1.77", "Cu 1.76 3.52 -1.78", "Cu 3.52 1.74 -1.78", "Cu 1.76 1.75 3.57", "Cu 1.75 1.75 -3.58", "Cu -1.82 3.53 1.78", "Cu -1.82 3.53 -1.79", "Cu 3.54 -1.82 1.78", "Cu 3.54 -1.82 -1.79", "Cu -1.83 1.75 3.57", "Cu 1.76 -1.83 3.58", "Cu -1.83 1.75 -3.59", "Cu 1.75 -1.83 -3.58", "Cu -3.61 1.75 1.78", "Cu -3.61 1.75 -1.79", "Cu 1.76 -3.62 1.78", "Cu 1.75 -3.62 -1.79", "Cu -1.82 -1.83 3.57", "Cu -1.82 -1.83 -3.58", "Cu -3.61 -1.83 1.78", "Cu -1.82 -3.62 1.78", "Cu -3.61 -1.83 -1.79", "Cu -1.82 -3.62 -1.79"], "highest_saddle": ["Zn 0.00 0.00 0.00", "Cu -1.77 1.74 0.00", "Cu 1.73 -0.07 1.80", "Cu 1.73 -0.07 -1.80", "Cu 1.72 -1.88 0.00", "Cu -0.10 1.67 1.95", "Cu -0.09 1.67 -1.95", "Cu -1.86 -0.10 -1.79", "Cu -1.86 -0.10 1.79", "Cu -0.06 -1.88 1.78", "Cu -0.06 -1.88 -1.78", "Cu -1.84 -1.88 0.00", "Cu 0.85 2.57 0.00", "Cu 3.48 -0.07 0.00", "Cu -0.07 -0.14 -3.62", "Cu -0.07 -0.14 3.62", "Cu -3.63 -0.08 0.00", "Cu -0.06 -3.70 0.00", "Cu 3.47 1.70 1.78", "Cu 3.47 1.70 -1.78", "Cu -1.82 3.47 1.79", "Cu -1.82 3.47 -1.79", "Cu 1.74 1.68 3.62", "Cu 3.50 -1.88 1.77", "Cu 3.50 -1.88 -1.77", "Cu 1.74 1.68 -3.62", "Cu 1.75 3.51 -1.94", "Cu 1.75 3.51 1.94", "Cu -3.63 1.69 1.77", "Cu -3.63 1.69 -1.77", "Cu 1.73 -1.90 3.57", "Cu 1.73 -1.90 -3.57", "Cu -1.89 1.68 -3.61", "Cu -1.89 1.68 3.61", "Cu 1.72 -3.70 1.77", "Cu 1.72 -3.70 -1.77", "Cu -1.86 -1.90 -3.56", "Cu -1.86 -1.90 3.56", "Cu -3.64 -1.89 1.77", "Cu -3.64 -1.89 -1.77", "Cu -1.84 -3.69 1.77", "Cu -1.84 -3.69 -1.77"]}, "warnings_in_any_run_including_those_set_aside": {"cutoff_below_recommended": "The cutoff of 420 eV is below the recommended 500 eV."}, "run_times": ["a stretch of the search, which is many r²SCAN relaxations and elastic bands, in our DFT code (107 atoms): 5,403 s on 16 vCPUs (AMD EPYC).", "r²SCAN single point, at the higher cutoff and on the finer mesh, in our DFT code, 5 runs (107 atoms): 363 to 403 s each on 16 vCPUs (AMD EPYC).", "r²SCAN relaxation and single point of a cell without the pair, in our DFT code, 3 runs (107 to 108 atoms): 389 to 451 s each on 16 vCPUs (AMD EPYC)."]}